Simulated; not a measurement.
{"formula": "LaYPdAu", "space_group": "Amm2", "property": "Bader charges", "method": {"name": "r²SCAN, with Bader's analysis of the density", "program": "our DFT code", "known_error": "In our tests on over 100 crystals, our DFT code's and VASP's mean charges of an element differed by 0.01 e in the median, and by about 0.3 e at most, in perchlorates, where our DFT code's match a calculation with all the electrons."}, "notes": ["A Bader charge is not an oxidation state: in a salt it's usually smaller, and in an alloy it also counts how the atoms share the space.", "Our own script averages the atoms' charges, and gives any maximum of the density on a bond between two like atoms of a non-metal or metalloid to those atoms.", "Electrons between the atoms, as in an electride, count as an atom's unless the density has a maximum there.", "The values leave out spin–orbit coupling."], "structure": {"cell": {"a": 4.792, "b": 3.908, "c": 10.656}, "sites": [["La", "2a", 0, 0, 0], ["Y", "2b", 0.5, 0, 0.2748], ["Pd", "2a", 0, 0, 0.7267], ["Au", "2b", 0.5, 0, 0.5586]], "relaxed_in": "r²SCAN", "starting_structure": "a calculated one from the Alexandria database"}, "values": {"mean_charges_e": {"La": 1.45, "Y": 1.67, "Pd": -1.49, "Au": -1.63}, "mean_basin_volumes_Å3": {"La": 22.6, "Y": 17.2, "Pd": 29.2, "Au": 30.8}}, "ground_state": {"method": "r²SCAN", "program": "our DFT code", "energy_above_hull_meV_per_atom": 23, "magnetic_order": "none"}, "run_times": {"this_property": ["Our DFT code, r²SCAN single point with Bader charges (4 atoms, 2,058 k-points): 48 s on 4 vCPUs (AMD EPYC)."]}}